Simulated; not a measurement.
{"material": "Nb₃Rh on InP(001)", "family": "metallic compounds on III–V and II–VI semiconductors", "design": {"semiconductor": "InP", "face": "(001)", "contact": "Nb3Rh"}, "name": "Nb₃Rh on InP(001)", "semiconductor": "InP", "semiconductor_face": "(001)", "contact": "Nb3Rh", "contact_structure": "relaxed from COD 1538197", "contact_space_group": "Pm-3n", "spin": "none, so any magnetic order is left out", "terminating_element": null, "segregated_element": null, "method": "Periodic cells of alternating semiconductor and contact, each with two interfaces and its own orientation of the contact, which takes the strain. The learned potential PET-MAD chose each cell's endings and arrangement. Our DFT code then relaxed all but the semiconductor's middle in r²SCAN (PAW, 480 eV). A barrier joins r²SCAN's Fermi level to the bulk's HSE06 band edges through the electrostatic potential in that middle, with spin–orbit coupling in the valence edge. It and the interface energy are means of the cell's two interfaces. The interface energy is against the bulk semiconductor and the strained contact, whose strain energy is the learned potential's, at the chemical potentials given, which are in the middle of any range that is left free, and against the pure element for any added atoms. That with no reservoir has each cell at the potentials that favour it least, of those that the two crystals allow. A relaxation has settled once its forces are under 0.12 eV/Å and the next step promises under 0.03 eV, or once they are under 0.35 eV/Å and two steps have gained under 0.03 eV.", "check_against_measurements": {"summary": "This method failed its comparison with measurements on such contacts. Against 47 published barriers of cleanly laid contacts on III–V crystals, nearly all pure metals and two on an antimony-covered face, it was 0.30 eV off (root mean square), and 0.19 eV too low on average. The difference between two contacts on one crystal was 0.22 eV off, which is worse than the 0.17 eV of predicting none, though the difference between two semiconductors under one metal did beat that. These compounds, the ordered alloys and interface energies are unchecked. So these values are this method's, and aren't known to be a real contact's.", "properties": {}}, "notes": ["every interface is clean and at 0 K; the search lets the outer 3 to 4 Å of each crystal mix, which for a reactive metal can take up most or all of the contact, as that may be only 11 Å thick", "the search is short and can miss the lowest arrangement, and the barriers have no image lowering or band bending", "the k-mesh is shifted to leave out the zone's centre, so states at a band's very edge aren't sampled; a negative barrier means that the Fermi level lies in the band, and its size is rough", "VASP supplied the band edges' small steps from the k-mesh to the true extrema, and the spin–orbit shift"], "caution": "Some of these results are doubtful; see the notes after them.", "electron_barrier_eV": 0.34, "hole_barrier_eV": 1.0, "hse06_band_gap_eV": 1.34, "interface_energy_J_per_m2": -0.16, "interface_energy_with_no_reservoir_J_per_m2": 0.18, "values_are": "means over the cells", "cells_without_a_result": 0, "barrier_standard_error_eV": 0.14, "barrier_standard_error_is": "from the 0.14 eV by which such a contact's cells usually scatter", "chemical_potentials_against_the_elements_eV": {"In": -0.38, "P": -0.38, "Nb": -0.21, "Rh": -0.63}, "cells": [{"contact_face": "(110)", "contact_strains_percent": [-0.7, -6.4], "area_angstrom2": 104.6, "formula": "In48Nb66P55Rh19", "electron_barrier_eV": 0.34, "hole_barrier_eV": 1.0, "interface_energy_J_per_m2": -0.16, "k_mesh": [4, 2, 1], "largest_force_eV_per_angstrom": 0.049, "relaxation_settled": true, "thickest_mixed_layer_angstrom": 1.3, "contact_atoms": 85, "contact_atoms_over_3.6_angstrom_from_the_semiconductors": 46, "structure_from_the_learned_potential": {"lattice_angstrom": [[8.349, 0.0, 0.0], [0.0, 12.523, 0.0], [-2.623, -0.245, 38.053]], "species": ["Rh", "Rh", "Rh", "Rh", "Rh", "Rh", "Nb", "Nb", "Nb", "Nb", "Nb", "Nb", "Nb", "Nb", "Nb", "Nb", "Nb", "Nb", "Nb", "Nb", "Nb", "Nb", "Nb", "Nb", "P", "P", "P", "P", "P", "P", "Rh", "Nb", "In", "In", "In", "In", "In", "In", "P", "P", "P", "P", "P", "P", "In", "In", "In", "In", "In", "In", "P", "P", "P", "P", "P", "P", "In", "In", "In", "In", "In", "In", "P", "P", "P", "P", "P", "P", "In", "In", "In", "In", "In", "In", "P", "P", "P", "P", "P", "P", "In", "In", "In", "In", "In", "In", "P", "P", "P", "P", "P", "P", "In", "In", "In", "In", "In", "In", "P", "P", "P", "P", "P", "P", "In", "In", "In", "In", "In", "In", "P", "P", "P", "P", "P", "P", "In", "In", "In", "In", "In", "In", "P", "P", "P", "P", "P", "P", "Nb", "Nb", "Nb", "Nb", "Nb", "Nb", "Nb", "Nb", "Nb", "Nb", "Nb", "P", "Rh", "Rh", "Rh", "Rh", "Rh", "Rh", "Nb", "Nb", "Nb", "Nb", "Nb", "Nb", "Nb", "Nb", "Nb", "Nb", "Nb", "Nb", "Nb", "Nb", "Nb", "Nb", "Nb", "Nb", "Rh", "Rh", "Rh", "Rh", "Rh", "Rh", "Nb", "Nb", "Nb", "Nb", "Nb", "Nb", "Nb", "Nb", "Nb", "Nb", "Nb", "Nb", "Nb", "Nb", "Nb", "Nb", "Nb", "Nb"], "cartesian_positions_angstrom": [[6.761, 6.361, -16.005], [1.188, 2.173, -15.965], [2.614, 6.36, -15.97], [5.395, 2.161, -15.959], [8.186, 10.522, -15.948], [3.973, 10.51, -15.913], [0.458, 7.868, -15.103], [0.534, 4.806, -15.096], [3.254, 3.693, -15.071], [6.159, 9.018, -15.053], [3.356, 0.641, -15.05], [6.02, 12.051, -15.005], [6.069, 4.259, -14.253], [0.5, 0.09, -14.178], [4.7, 6.349, -14.097], [3.304, 8.425, -14.064], [7.44, 2.178, -14.0], [1.886, 10.504, -13.936], [1.834, 2.624, -13.069], [1.932, 5.855, -13.082], [7.434, 6.776, -13.026], [4.66, 10.897, -12.93], [7.546, 10.115, -12.933], [4.677, 1.79, -12.901], [5.488, 8.416, -12.688], [1.096, 8.304, -12.686], [2.69, 0.135, -12.687], [3.903, 4.288, -12.637], [8.263, 4.289, -12.636], [6.693, 0.092, -12.601], [6.102, 4.241, -11.615], [0.589, 12.412, -11.418], [2.756, 10.211, -10.714], [5.986, 10.484, -10.295], [6.486, 6.531, -10.318], [2.037, 6.196, -10.309], [2.597, 2.082, -10.31], [5.714, 1.984, -10.189], [1.967, 12.368, -9.086], [6.234, 4.242, -8.964], [2.152, 8.356, -8.928], [6.314, 12.521, -8.769], [2.128, 4.123, -8.795], [6.232, 8.451, -8.738], [4.104, 12.49, -7.444], [4.212, 4.19, -7.372], [4.127, 8.323, -7.318], [0.056, 12.536, -7.337], [-0.032, 4.16, -7.451], [0.067, 8.382, -7.402], [4.162, 2.061, -5.94], [4.18, 6.246, -5.87], [4.156, 10.442, -5.907], [0.003, 2.112, -5.909], [0.007, 6.26, -5.944], [0.017, 10.438, -5.895], [6.262, 10.436, -4.428], [6.262, 2.087, -4.428], [6.262, 6.262, -4.428], [2.087, 10.436, -4.428], [2.087, 2.087, -4.428], [2.087, 6.262, -4.428], [6.262, 0.0, -2.952], [6.262, 4.174, -2.952], [6.262, 8.349, -2.952], [2.087, 0.0, -2.952], [2.087, 4.174, -2.952], [2.087, 8.349, -2.952], [0.0, 8.349, -1.476], [0.0, 12.524, -1.476], [0.0, 4.174, -1.476], [4.174, 8.349, -1.476], [4.174, 12.524, -1.476], [4.174, 4.174, -1.476], [0.0, 10.436, 0.0], [0.0, 2.087, 0.0], [0.0, 6.262, 0.0], [4.174, 10.436, 0.0], [4.174, 2.087, 0.0], [4.174, 6.262, 0.0], [2.087, 6.262, 1.476], [2.087, 10.436, 1.476], [2.087, 2.087, 1.476], [6.262, 6.262, 1.476], [6.262, 10.436, 1.476], [6.262, 2.087, 1.476], [2.087, 8.349, 2.952], [2.087, 0.0, 2.952], [2.087, 4.174, 2.952], [6.262, 8.349, 2.952], [6.262, 0.0, 2.952], [6.262, 4.174, 2.952], [4.174, 4.174, 4.428], [4.174, 8.349, 4.428], [4.174, 12.524, 4.428], [0.0, 4.174, 4.428], [0.0, 8.349, 4.428], [0.0, 0.0, 4.428], [4.178, 6.26, 5.913], [4.089, 10.438, 5.918], [4.287, 2.089, 5.898], [0.013, 6.254, 5.917], [-0.109, 10.44, 5.879], [0.084, 2.086, 5.93], [6.353, 2.084, 7.421], [6.268, 6.262, 7.385], [6.177, 10.477, 7.391], [2.223, 2.099, 7.367], [2.1, 6.246, 7.409], [1.947, 10.428, 7.346], [1.681, 8.333, 8.832], [5.903, 8.361, 8.828], [2.109, 12.512, 8.809], [2.434, 4.174, 8.891], [6.598, 4.206, 8.896], [6.255, 12.526, 8.972], [3.717, 8.803, 10.232], [0.393, 3.702, 10.354], [0.07, 0.383, 10.353], [4.114, 12.07, 10.397], [4.552, 3.919, 10.419], [7.911, 8.416, 10.408], [0.379, 6.411, 12.275], [1.066, 10.09, 12.345], [3.837, 5.883, 12.366], [3.002, 2.213, 12.382], [6.486, 1.616, 12.383], [5.98, 10.44, 12.43], [6.335, 5.943, 12.699], [0.534, 2.103, 12.711], [3.514, 10.268, 12.719], [2.014, 12.412, 12.758], [4.947, 8.125, 12.86], [4.868, 3.507, 13.338], [7.678, 8.659, 13.345], [2.146, 7.715, 13.382], [2.0, 4.532, 13.393], [7.649, 11.918, 13.397], [4.779, 0.3, 13.413], [7.577, 4.002, 13.614], [0.01, 6.115, 14.655], [4.178, 6.055, 14.699], [2.734, 1.935, 14.704], [1.387, 10.276, 14.686], [6.894, 1.909, 14.719], [5.562, 10.283, 14.734], [0.67, 0.392, 15.478], [6.253, 7.638, 15.486], [3.442, 11.824, 15.49], [3.474, 8.706, 15.496], [0.707, 3.501, 15.598], [6.189, 4.544, 15.613], [2.093, 6.113, 16.364], [4.813, 1.911, 16.384], [7.649, 10.282, 16.36], [0.683, 8.184, 16.376], [3.447, 4.005, 16.402], [6.238, 12.367, 16.41], [2.079, 10.818, 17.414], [4.864, 6.655, 17.427], [7.621, 2.457, 17.445], [4.84, 9.732, 17.425], [7.647, 5.582, 17.426], [2.037, 1.368, 17.437], [6.953, 8.21, 18.319], [1.377, 4.023, 18.343], [4.15, 12.36, 18.334], [2.756, 8.192, 18.325], [5.533, 4.004, 18.346], [-0.035, 12.35, 18.327], [0.674, 9.735, 19.253], [3.458, 5.566, 19.243], [6.224, 1.375, 19.262], [0.689, 6.654, 19.255], [3.445, 2.458, 19.263], [6.243, 10.813, 19.267], [7.633, 4.018, 20.181], [2.056, 12.349, 20.2], [4.853, 8.198, 20.172], [6.248, 6.108, 20.205], [0.662, 1.916, 20.234], [3.45, 10.277, 20.242], [7.649, 8.744, 21.174], [2.045, 4.558, 21.129], [4.833, 0.372, 21.168], [2.071, 7.66, 21.163], [4.853, 3.462, 21.137], [7.641, 11.809, 21.163]]}, "structure_relaxed_in_r2scan": {"lattice_angstrom": [[8.349, 0.0, 0.0], [0.0, 12.523, 0.0], [-2.611, -0.251, 38.124]], "species": ["Rh", "Rh", "Rh", "Rh", "Rh", "Rh", "Nb", "Nb", "Nb", "Nb", "Nb", "Nb", "Nb", "Nb", "Nb", "Nb", "Nb", "Nb", "Nb", "Nb", "Nb", "Nb", "Nb", "Nb", "P", "P", "P", "P", "P", "P", "Rh", "Nb", "In", "In", "In", "In", "In", "In", "P", "P", "P", "P", "P", "P", "In", "In", "In", "In", "In", "In", "P", "P", "P", "P", "P", "P", "In", "In", "In", "In", "In", "In", "P", "P", "P", "P", "P", "P", "In", "In", "In", "In", "In", "In", "P", "P", "P", "P", "P", "P", "In", "In", "In", "In", "In", "In", "P", "P", "P", "P", "P", "P", "In", "In", "In", "In", "In", "In", "P", "P", "P", "P", "P", "P", "In", "In", "In", "In", "In", "In", "P", "P", "P", "P", "P", "P", "In", "In", "In", "In", "In", "In", "P", "P", "P", "P", "P", "P", "Nb", "Nb", "Nb", "Nb", "Nb", "Nb", "Nb", "Nb", "Nb", "Nb", "Nb", "P", "Rh", "Rh", "Rh", "Rh", "Rh", "Rh", "Nb", "Nb", "Nb", "Nb", "Nb", "Nb", "Nb", "Nb", "Nb", "Nb", "Nb", "Nb", "Nb", "Nb", "Nb", "Nb", "Nb", "Nb", "Rh", "Rh", "Rh", "Rh", "Rh", "Rh", "Nb", "Nb", "Nb", "Nb", "Nb", "Nb", "Nb", "Nb", "Nb", "Nb", "Nb", "Nb", "Nb", "Nb", "Nb", "Nb", "Nb", "Nb"], "cartesian_positions_angstrom": [[6.756, 6.354, -16.021], [1.187, 2.176, -15.992], [2.596, 6.348, -15.98], [5.361, 2.154, -15.989], [8.155, 10.515, -15.963], [3.975, 10.499, -15.932], [0.458, 7.876, -15.101], [0.509, 4.776, -15.09], [3.249, 3.699, -15.063], [6.142, 8.987, -15.053], [3.332, 0.606, -15.029], [6.02, 12.064, -14.984], [6.061, 4.26, -14.308], [0.498, 0.107, -14.157], [4.689, 6.339, -14.092], [3.274, 8.41, -14.011], [7.418, 2.186, -13.971], [1.863, 10.493, -13.896], [1.831, 2.631, -13.055], [1.929, 5.842, -13.074], [7.418, 6.763, -13.006], [4.63, 10.915, -12.91], [7.507, 10.073, -12.938], [4.672, 1.761, -12.874], [5.482, 8.421, -12.694], [1.056, 8.296, -12.69], [2.657, 0.143, -12.662], [3.891, 4.259, -12.631], [8.261, 4.301, -12.632], [6.7, 0.062, -12.592], [6.09, 4.23, -11.712], [0.573, 12.451, -11.382], [2.714, 10.239, -10.691], [5.956, 10.475, -10.312], [6.553, 6.489, -10.292], [2.041, 6.196, -10.303], [2.573, 2.111, -10.301], [5.664, 2.014, -10.188], [1.999, 12.378, -9.072], [6.237, 4.237, -8.945], [2.147, 8.374, -8.94], [6.368, 12.531, -8.828], [2.128, 4.134, -8.776], [6.236, 8.449, -8.755], [4.148, 12.493, -7.478], [4.212, 4.196, -7.35], [4.13, 8.331, -7.336], [0.082, 12.528, -7.348], [-0.025, 4.158, -7.426], [0.066, 8.392, -7.412], [4.172, 2.051, -5.935], [4.178, 6.261, -5.868], [4.162, 10.454, -5.914], [0.004, 2.1, -5.902], [0.005, 6.271, -5.94], [0.014, 10.439, -5.892], [6.262, 10.436, -4.428], [6.262, 2.087, -4.428], [6.262, 6.262, -4.428], [2.087, 10.436, -4.428], [2.087, 2.087, -4.428], [2.087, 6.262, -4.428], [6.262, 0.0, -2.952], [6.262, 4.174, -2.952], [6.262, 8.349, -2.952], [2.087, 0.0, -2.952], [2.087, 4.174, -2.952], [2.087, 8.349, -2.952], [0.0, 8.349, -1.476], [0.0, 12.524, -1.476], [0.0, 4.174, -1.476], [4.174, 8.349, -1.476], [4.174, 12.524, -1.476], [4.174, 4.174, -1.476], [0.0, 10.436, 0.0], [0.0, 2.087, 0.0], [0.0, 6.262, 0.0], [4.174, 10.436, 0.0], [4.174, 2.087, 0.0], [4.174, 6.262, 0.0], [2.087, 6.262, 1.476], [2.087, 10.436, 1.476], [2.087, 2.087, 1.476], [6.262, 6.262, 1.476], [6.262, 10.436, 1.476], [6.262, 2.087, 1.476], [2.087, 8.349, 2.952], [2.087, 0.0, 2.952], [2.087, 4.174, 2.952], [6.262, 8.349, 2.952], [6.262, 0.0, 2.952], [6.262, 4.174, 2.952], [4.174, 4.174, 4.428], [4.174, 8.349, 4.428], [4.174, 12.524, 4.428], [0.0, 4.174, 4.428], [0.0, 8.349, 4.428], [0.0, 0.0, 4.428], [4.17, 6.262, 5.896], [4.095, 10.443, 5.907], [4.283, 2.093, 5.902], [0.024, 6.256, 5.896], [-0.081, 10.446, 5.873], [0.07, 2.092, 5.924], [6.345, 2.103, 7.439], [6.272, 6.262, 7.342], [6.201, 10.512, 7.358], [2.206, 2.132, 7.36], [2.101, 6.26, 7.401], [1.97, 10.428, 7.361], [1.725, 8.333, 8.857], [5.967, 8.378, 8.736], [2.097, 12.539, 8.784], [2.438, 4.201, 8.89], [6.6, 4.24, 8.896], [6.249, 12.535, 8.978], [3.833, 8.682, 10.208], [0.399, 3.796, 10.382], [0.073, 0.371, 10.352], [4.089, 12.056, 10.373], [4.562, 3.947, 10.411], [7.898, 8.359, 10.385], [0.387, 6.383, 12.293], [1.049, 10.058, 12.403], [3.828, 5.874, 12.465], [2.987, 2.189, 12.44], [6.452, 1.63, 12.398], [5.963, 10.442, 12.484], [6.337, 5.908, 12.651], [0.498, 2.116, 12.688], [3.51, 10.25, 12.654], [1.998, 12.392, 12.698], [4.938, 8.107, 12.872], [4.831, 3.512, 13.307], [7.646, 8.591, 13.3], [2.141, 7.696, 13.423], [1.993, 4.488, 13.382], [7.655, 11.95, 13.382], [4.744, 0.295, 13.42], [7.563, 4.01, 13.595], [-0.015, 6.097, 14.695], [4.194, 6.073, 14.78], [2.685, 1.849, 14.744], [1.417, 10.298, 14.716], [6.894, 1.912, 14.751], [5.521, 10.258, 14.768], [0.634, 0.358, 15.499], [6.277, 7.619, 15.516], [3.454, 11.81, 15.511], [3.453, 8.699, 15.521], [0.698, 3.488, 15.609], [6.159, 4.509, 15.645], [2.08, 6.081, 16.42], [4.81, 1.896, 16.446], [7.632, 10.259, 16.412], [0.694, 8.186, 16.404], [3.422, 3.962, 16.409], [6.232, 12.348, 16.448], [2.075, 10.811, 17.45], [4.875, 6.639, 17.46], [7.624, 2.449, 17.485], [4.834, 9.709, 17.459], [7.647, 5.565, 17.456], [2.017, 1.34, 17.464], [6.957, 8.187, 18.366], [1.376, 3.99, 18.385], [4.155, 12.34, 18.367], [2.744, 8.177, 18.366], [5.523, 3.996, 18.388], [-0.051, 12.34, 18.364], [0.662, 9.733, 19.306], [3.45, 5.564, 19.284], [6.212, 1.359, 19.316], [0.694, 6.637, 19.296], [3.443, 2.439, 19.297], [6.247, 10.793, 19.32], [7.636, 4.004, 20.23], [2.052, 12.333, 20.274], [4.85, 8.181, 20.224], [6.243, 6.09, 20.253], [0.658, 1.895, 20.278], [3.459, 10.267, 20.272], [7.639, 8.723, 21.24], [2.036, 4.545, 21.189], [4.811, 0.356, 21.24], [2.07, 7.662, 21.229], [4.859, 3.447, 21.177], [7.643, 11.804, 21.238]]}}], "notes_on_the_results": {"notes": ["in cell 1 the two interfaces together are rich in the semiconductor's anions, as the search could choose among a face's endings and add atoms; a real contact with fewer to draw on could have another barrier", "a negative interface energy may mean that the two crystals gain by reacting, or may come from where a free chemical potential was put in its range. The barrier is that of the arrangements found, and another search could give a different one", "the search could add or remove atoms at the chemical potentials given, as if from a reservoir, and the interface energy includes what that gained; had the two crystals been their only source, with pure elements left over, the same cells would give 0.18 J/m², or less if those elements reacted in turn"]}, "run_times": ["structure search with the learned potential PET-MAD (188 atoms): 1,366 s on 16 vCPUs (AMD EPYC).", "r²SCAN relaxation in our DFT code (188 atoms): 394 s on 16 vCPUs (AMD EPYC).", "r²SCAN single point in our DFT code (188 atoms): 213 s on 60 vCPUs (AMD EPYC)."]}